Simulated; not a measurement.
{"formula": "K14Ba2O9", "space_group": "P-3", "property": "effective masses", "method": {"name": "r²SCAN without spin–orbit coupling or phonons, as the bare bands' conductivity masses, averaged over each edge's carriers at 300 K", "program": "The DFT code and BoltzTraP2 26.3.1", "known_error": "We have no test on bands as narrow as its holes', whose masses depend strongly on the functional, and whose real carriers often hop as small polarons, while in our tests the electrons' masses of 12 semiconductors were 8% off HSE06's."}, "notes": ["A carrier's mass is the harmonic mean over directions.", "The distance to the next band is the least at one k-point, among the states within 0.1 eV of the edge.", "The remaining notes are on the crystal's structure and ground state.", "The gap in r²SCAN is typically 20 to 30% too narrow, by our tests."], "structure": {"cell": {"a": 7.824, "c": 10.909}, "sites": [["K", "2c", 0, 0, 0.2567], ["K", "6g", 0.0511, 0.3591, 0.0918], ["K", "6g", 0.0676, 0.6937, 0.412], ["Ba", "2d", "1/3", "2/3", 0.7418], ["O", "1a", 0, 0, 0], ["O", "2d", "1/3", "2/3", 0.9739], ["O", "6g", 0.048, 0.7012, 0.6598]], "relaxed_in": "r²SCAN", "starting_structure": "a calculated one from the Alexandria database"}, "values": {"electron_mass_mₑ": 0.47, "electron_masses_by_direction_mₑ": {"in the ab plane": 0.47, "along c": 0.48}, "electron_density_of_states_mass_mₑ": 0.46, "effective_density_of_conduction_states_at_300_K_per_cm3": 8e+18, "conduction_bottom_at": "Γ", "distance_to_the_next_conduction_band_eV": 1.02, "hole_mass_mₑ": 21, "hole_masses_by_direction_mₑ": {"in the ab plane": 18, "along c": 37}, "hole_density_of_states_mass_mₑ": 20, "effective_density_of_valence_states_at_300_K_per_cm3": 2.2e+21, "valence_top_at": "M", "distance_to_the_next_valence_band_eV": 0.0}, "ground_state": {"method": "r²SCAN", "program": "dft", "energy_above_hull_meV_per_atom": 12, "magnetic_order": "none"}, "run_times": {"this_property": ["r²SCAN single point with band energies, 6 runs (25 atoms, 18 k-points): from 11 s (bands at 17 k-points) to 51 s (bands at 320 k-points) on 16 vCPUs (Intel Xeon), summing to 3.2 min.", "BoltzTraP2, band interpolation and Boltzmann transport (25 atoms, 16 bands, 276 irreducible k-points): 10 s on 4 vCPUs (AMD EPYC).", "Together these used 52 vCPU-minutes."]}}